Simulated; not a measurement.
{"formula": "Y2SnGe", "space_group": "P2_1/m", "property": "relaxed structure and formation energy", "method": {"name": "r²SCAN", "program": "dft", "known_error": "On alloys and other crystals with few anions or none in our tests, it missed measured formation enthalpies by 0.05 eV per atom and volumes by 1.5% on average. Its competing phases and elements may have used any of our builds. Put on one zero, their energies agreed within 0.13 meV per atom in nine of ten, but about one magnetic run in fifty ended in another state."}, "notes": ["A learned potential took the relaxation's first steps, and DFT finished it. No distortion of lower symmetry was looked for, except any that an order of spins or orbitals brings, so the crystal may be unstable against one.", "The values with spin–orbit coupling rest on a further run, with no atom moved. All the others leave it out.", "The hull is built from a list of measured and predicted phases of these elements, in the same method. Most of those were relaxed by a learned potential and then loosely by DFT, which in a few left the potential's cell as it was.", "In our tests the cohesive energies of 22 transition metals missed by 0.4 eV per atom on average, and a compound carries its elements' errors in proportion.", "The states at the Fermi level are averaged over about 0.1 eV.", "A label such as Y1 counts that element's sites, in the structure's order.", "The formation energy is relative to hcp Y (ferromagnetic in r²SCAN, unlike the real metal; the moments lower that metal by about 40 meV per Y atom), grey Sn and diamond Ge.", "Our list of phases has no other structure of this formula, so none was compared.", "r²SCAN puts grey tin, the reference for Sn, about 0.1 eV per atom too far below white tin, the metal (against the real difference in Mehl et al., arXiv:2010.07168). So a metal's formation energy can be about 0.1 eV too high for each Sn atom, as our fit to measured intermetallics also finds, with a wide scatter. That changes its energy above the hull only where elemental Sn is a competing phase."], "structure": {"cell": {"a": 5.998, "b": 4.094, "c": 8.629, "beta": 108.25}, "sites": [["Y", "2e", 0.1924, 0.25, 0.422], ["Y", "2e", 0.72, 0.25, 0.94], ["Sn", "2e", 0.6182, 0.25, 0.2926], ["Ge", "2e", 0.1115, 0.25, 0.797]], "relaxed_in": "r²SCAN", "before_relaxation": {"source": "a calculated one from the Alexandria database", "space_group": "P2_1/m", "cell": {"a": 6.008, "b": 4.116, "c": 8.64, "beta": 108.2}, "sites": [["Y", "2e", 0.191, 0.25, 0.422], ["Y", "2e", 0.7193, 0.25, 0.9404], ["Sn", "2e", 0.6166, 0.25, 0.2928], ["Ge", "2e", 0.1114, 0.25, 0.7971]]}}, "values": {"formation_energy_eV_per_atom": -0.899, "energy_above_hull_meV_per_atom": 16, "cohesive_energy_eV_per_atom": 4.74, "band_gap_eV": 0.0, "states_at_fermi_level_per_eV_per_atom": 0.44, "unenhanced_sommerfeld_coefficient_mJ_per_K2_per_mol_of_atoms": 1.05, "density_g_per_cm3": 6.09, "volume_Å3_per_atom": 25.16, "magnetic_order": "none", "formation_energy_with_spin_orbit_eV_per_atom": -0.9, "band_gap_with_spin_orbit_eV": 0.0, "states_at_fermi_level_with_spin_orbit_per_eV_per_atom": 0.45, "dimensions_of_bonding": 3, "is_polar": false, "nearest_neighbours_Å": {"Sn–Ge": 2.86, "Y–Ge": 2.98}, "neighbours": {"Y1": "3 Ge (2 at 2.99 and 1 at 3.42 Å), 4 Sn (1 at 3.09, 2 at 3.13 and 1 at 3.27 Å) and 2 Y at 3.64 Å", "Y2": "4 Ge (1 at 2.98, 2 at 2.99 and 1 at 3.47 Å) and 3 Sn (2 at 3.13 and 1 at 3.29 Å)", "Sn": "2 Ge at 2.86 Å and 7 Y at 3.09 to 3.29 Å", "Ge": "2 Sn at 2.86 Å and 7 Y (5 at 2.98 to 2.99 and 2 at 3.42 to 3.47 Å)"}, "lowest_mixture_of_other_formulas": [{"formula": "YGe", "space_group": "Cmcm", "share_of_atoms": 0.5, "formation_energy_eV_per_atom": -0.977, "structure_is_from": "the Materials Project"}, {"formula": "YSn", "space_group": "Cmcm", "share_of_atoms": 0.5, "formation_energy_eV_per_atom": -0.853, "structure_is_by_analogy": true}], "energy_above_that_mixture_meV_per_atom": 16}, "notes_on_the_results": {"notes": ["No lower state came from starting with parallel spins."]}, "run_times": {"relaxation_and_ground_state": ["The learned potential PET-MAD, first guess at the structure, which DFT may not use (8 atoms): 11 s on 4 vCPUs (AMD EPYC).", "r²SCAN single point, 4 runs (8 atoms): from 11 s (168 k-points, light settings) to 22 s (168 k-points, spin-polarised, light settings) on 4 vCPUs (AMD EPYC), summing to 63 s.", "r²SCAN single point (8 atoms, 420 k-points): 9 s on 16 vCPUs (AMD EPYC).", "r²SCAN relaxation (8 atoms, 200 k-points, 6 steps): 11 s on 16 vCPUs (AMD EPYC).", "r²SCAN single point with band energies (8 atoms, 240 k-points, bands at 317 k-points): 10 s on 16 vCPUs (AMD EPYC).", "r²SCAN single point with density of states (8 atoms, 96 k-points, 768-point k-mesh for the density of states): 8 s on 16 vCPUs (AMD EPYC).", "r²SCAN+SOC single point with density of states (8 atoms, 96 k-points, 768-point k-mesh for the density of states): 37 s on 16 vCPUs (AMD EPYC).", "Together these used 25 vCPU-minutes."]}}